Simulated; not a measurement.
{"formula": "ErCo2Ge2", "space_group": "I4/mmm", "property": "electric field gradients and quadrupole couplings", "method": {"name": "r²SCAN", "program": "our DFT code", "known_error": "In our tests on 74 crystals, none a known magnet or with a U, 83 quadrupole couplings lay typically 10% from the measured ones, but small ones can be far off, and in four salts with nearly degenerate d orbitals Fe's Mössbauer splittings were mostly 1.6 to 3 times too large."}, "notes": ["The gradients are for atoms at rest. Vzz is the tensor's principal value of largest size. A coupling is the size of eQVzz/h, for the isotope's tabulated quadrupole moment Q (Stone, IAEA, INDC(NDS)-0833, 2021).", "The gradients are those of the magnetic state, whose order, uneven filling of the orbitals or slight distortion can give a site a gradient or an asymmetry that the structure's symmetry forbids. Where it makes a site's atoms differ, the largest is given. An NQR line leaves out the hyperfine field of that order, which would split it.", "In our tests on five metals of lanthanides with 4f in the core, each relaxed in both codes, our DFT code's and VASP's gradients at atoms other than the lanthanide and Pt differed by up to a quarter, and small ones and their asymmetries by more.", "Any hyperfine field from the 4f moments of Er is left out.", "The remaining notes are on the crystal's structure and ground state.", "Er is calculated as trivalent, with its 4f electrons held in the core, so their moment and levels are left out. Its PAW file is pslibrary's, regenerated with an added f projector that was set by agreement with VASP.", "r²SCAN can give a metal moments that are too large, or that the real one lacks, and can choose the wrong order."], "caution": "Some of these results are doubtful; see the notes after them.", "structure": {"cell": {"a": 3.976, "c": 9.79}, "sites": [["Er", "2a", 0, 0, 0], ["Co", "4d", 0, 0.5, 0.25], ["Ge", "4e", 0, 0, 0.3706]], "relaxed_in": "r²SCAN", "starting_structure": "a calculated one from the Materials Project"}, "values": {"sites": {"Er": {"Vzz_1e21_V_per_m2": null}, "Co": {"Vzz_1e21_V_per_m2": 2.06, "asymmetry": 0.97, "isotope": "59Co", "quadrupole_coupling_size_MHz": 21.0, "highest_NQR_line_MHz": 4.03}, "Ge": {"Vzz_1e21_V_per_m2": 7.44, "asymmetry": 0.06, "isotope": "73Ge", "quadrupole_coupling_size_MHz": 35.3, "highest_NQR_line_MHz": 5.87}}}, "ground_state": {"method": "r²SCAN", "program": "our DFT code", "energy_above_hull_meV_per_atom": 0, "magnetic_order_without_4f_moments": "antiferromagnetic"}, "notes_on_the_results": {"notes": ["In 10²¹ V/m², Vzz comes out as −6.64 (asymmetry 0.35) at Er. That isn't given as a value, since the 4f electrons are frozen as a round shell, which leaves out their own gradient.", "By Löwdin's projections, Co's d orbitals hold 7.97 electrons, and dxy + dx²−y² − (dxz + dyz)/2 − dz² is +0.12, with z along the axis of Vzz. These counts move charge from anions to cations, so they compare only between sites with like neighbours, and to about 0.03 electron. A positive imbalance makes Vzz more positive, but uneven p orbitals, which aren't counted, often outweigh it.", "At Ge, a coarser mesh of k-points may change the gradient by up to a quarter, or by 0.04 × 10²¹ V/m² where it is small.", "Where the asymmetry is near 1, Vzz's sign and axis say little.", "The remaining notes are on the crystal's structure and ground state.", "In its magnetic order, a distortion strains the crystal by up to 1.2%, which is averaged out in the structure that is given."]}, "run_times": {"this_property": ["Our DFT code, r²SCAN single point with electric field gradients, 2 runs (10 atoms, spin-polarised): 82 s (1,344 k-points) and 3.8 min (2,640 k-points) on 16 vCPUs.", "Our DFT code, r²SCAN single point (10 atoms, 600 k-points, spin-polarised): 45 s on 16 vCPUs (AMD EPYC).", "Together these used 95 vCPU-minutes."]}}